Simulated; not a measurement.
{"formula": "KCaF3", "space_group": "Pnma", "property": "orbital make-up of the electronic states", "method": {"name": "r²SCAN, with Löwdin's projections of the states", "program": "our DFT code", "known_error": "In our tests on 61 crystals, our DFT code and VASP agreed within 0.05 eV on a centre and 1 point on a share nine times in ten, but another choice of orbitals often changes a share by 10 to 60% of itself, and typically moves a centre by 0.1 eV, or by 0.3 for an early metal's d and 0.7 for a metal's p."}, "notes": ["Our DFT code projects the states on free atoms' orbitals, made orthogonal by Löwdin's method, and our own script averages over energy, so counts and shares are approximate.", "A shell's centre is the mean energy of the middle 80% of its filled states, over all its element's atoms, and its marks are the means around their 10% and 90% points. Its count includes its share of the bonds, so a formally empty shell has one too.", "What a shell has below the lowest energy that is counted, as in the 2s bands of N, O and F, is left out, so its count can be short.", "Energies are from the valence-band top, and states are counted down to −12 eV, or −17 for K 3p. A shell may have gaps between its marks, so its centre is a mean and needn't be a level. Weight in a distant band can pull a mark far out, and the centre too.", "The shares of the highest filled and the lowest empty state are means over any states that are degenerate with them. Those within 0.3 eV can differ, since a flatter band nearby can outweigh that state.", "The empty d shell of Ca is projected on for the shares, and not for the counts.", "The d shell of Ca is wide enough to take in part of the neighbours' states, so its weight in the filled states can be too high.", "The remaining notes are on the crystal's structure and ground state.", "The gap of a halide in r²SCAN is typically 25 to 35% too narrow, by our tests."], "caution": "Some of these results are doubtful; see the notes after them.", "values": {"filled_shells": {"K 3p": {"electrons_per_atom": 6.0, "centre_eV": -9.36, "lower_mark_eV": -9.4, "upper_mark_eV": -9.3}, "F 2p": {"electrons_per_atom": 5.8, "centre_eV": -0.58, "lower_mark_eV": -1.2, "upper_mark_eV": -0.1}}, "shares_within_0.3_eV_of_the_valence_band_top_percent": {"F 2p": 98, "Ca 3d": 1, "the rest": 1}, "shares_within_0.3_eV_of_the_conduction_band_bottom_percent": {"F 2p": 1, "Ca 3d": 1, "the rest": 98}, "shares_of_the_highest_filled_state_percent": {"F 2p": 99, "the rest": 1}, "shares_of_the_lowest_empty_state_percent": {"the rest": 100}}, "structure": {"cell": {"a": 6.227, "b": 8.693, "c": 6.114}, "sites": [["K", "4c", 0.0423, 0.25, 0.489], ["Ca", "4a", 0, 0, 0], ["F", "4c", 0.4718, 0.25, 0.5835], ["F", "8d", 0.2098, 0.5445, 0.7083]], "relaxed_in": "r²SCAN", "starting_structure": "a calculated one from the Materials Project"}, "ground_state": {"method": "r²SCAN", "program": "our DFT code", "energy_above_hull_meV_per_atom": 1, "magnetic_order": "none"}, "notes_on_the_results": {"notes": ["The highest energy at which K 3p holds most of the states is −9.30 eV, and the next band begins 7.80 eV above that.", "The rest of the states lies in shells that aren't named, such as most elements' outer s, or in no orbital, as between the atoms. At the conduction-band bottom it is so large that the named shells are a poor description. Most metals' empty p shells aren't projected on, so their neighbours' counts and shares take in part of that weight.", "The remaining notes are on the crystal's structure and ground state.", "The crystal's relaxation began in space group P2_1/m with 20 atoms in the primitive cell, and ended within 0.03 Å of the higher symmetry of space group Pnma.", "Learned potentials relaxed some other structures of this formula and put them higher, and DFT didn't calculate them, so one may still be lower."]}, "run_times": {"this_property": ["Our DFT code, r²SCAN single point with density of states, 2 runs (20 atoms, 48 k-points, 567-point k-mesh for the density of states): 26 to 31 s each on 16 vCPUs (AMD EPYC).", "Of these, the runs added for the analysis of the shells (methods run: r²SCAN) used 6.9 vCPU-minutes.", "Of these, the runs added for the analysis of the band edges (methods run: r²SCAN) used 8.3 vCPU-minutes.", "A calculation may also rest on runs that weren't added for it."]}}